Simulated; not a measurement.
{"fragment": "CHCO", "formula": "C2HO", "face": "Mo(111)", "about": "Part of a network of reactions for the thermal atomic layer deposition of Mo on itself. The slab was cut from the crystal at rev-vdW-DF2's lattice (a = 3.149 Å), and is 9.7 Å thick, with its lowest 50% of atoms held. In rev-vdW-DF2 its surface energy is 8% above that of the lowest face that was tried, (110). In rev-vdW-DF2's tests of this slab with Cl, CO and an adatom, a finer k-mesh than the energies' moved an energy of adsorption by up to 0.03 eV (1.5%), a wider cell (where the site was the same) by 0.010 eV (0.6%), and more held layers by 0.06 eV (3.7%), where the percentages are of those energies' mean size.", "method": "Plane-wave PAW DFT. rev-vdW-DF2 made the structures and vibrations, from starts that learned potentials proposed, and r²SCAN+rVV10, optB88-vdW and RPBE are single points on those structures. optB88-vdW is close kin to rev-vdW-DF2, so their agreement shows little, and RPBE has no dispersion, so it binds large fragments too weakly. A star marks what is adsorbed. Each fragment is alone in its cell on a clean face, where a film that grows is crowded and rough. Energies are electronic, with no zero-point energy unless they say so. The slab is Mo84, with its lowest 42 atoms held, in a cell of 1.20 nm² by 25 Å, with a dipole correction. Its k-mesh is 2×2 shifted for structures and 3×3 shifted for energies, which are extrapolated from a Gaussian smearing of 0.2 eV. Each energy had a search for lower electronic states. rev-vdW-DF2's also tested for a magnet, and the other methods have spin only where it found one. Free molecules and solids were relaxed in rev-vdW-DF2 too, in cells and meshes of their own, and each method has one cutoff for them and the slab. Atoms count as bonded within 1.22 times the sum of their covalent radii plus 0.1 Å, and hollows of different stacking aren't told apart. Wavenumbers are with the slab held still, so by the reduced mass the stretch of a bond to one of its atoms is too low, by up to about half where that atom is much the lighter.", "search": "The learned potential PET-MAD relaxed 112 starts, which were made by docking it at random sites. It then tried 64 changes to the lowest. Another learned potential relaxed 144 more starts. DFT relaxed 3 of the proposed structures.", "known_errors": ["Against 9 binding energies of H, O and small molecules on Ru, Rh and Ir, derived from measurements, the mean absolute error was 0.33 eV (29% of the mean size) in rev-vdW-DF2, 0.49 (43%) in r²SCAN+rVV10, 0.33 (29%) in optB88-vdW and 0.29 (25%) in RPBE. In rev-vdW-DF2, all of them were too strong. RPBE's error is mostly that of NH₃ and two alkanes, which it binds too weakly or not at all. In rev-vdW-DF2, 7 differences between them of over 0.2 eV (0.61 on average) were 25% off, and 100% had the right sign. So rev-vdW-DF2 missed our pass mark (0.2 eV and 25%, with differences under 50% off and 85% right in sign). Trends between faces are barely tested. No measured case had a halogen, a precursor or a large ligand, or was on Mo or a compound.", "A random 75 early fragments were searched again, about three times as hard and from another seed. In rev-vdW-DF2 that found a state over 0.1 eV lower (3% of a mean formation energy) in 6 of them, by at most 0.8 eV. The larger ones among them had had about 50 to 65 starts on PET-MAD, where later ones have 112."], "formation_energy_eV": {"reaction": "2 CH4(g) + H2O(g) → CHCO* + 4.5 H2(g)", "rev-vdW-DF2": 1.02, "r²SCAN+rVV10": 1.2, "optB88-vdW": 1.12, "RPBE": 2.11, "range": "1.09 eV, 80% of their mean size (0.18 eV without RPBE)", "signs": "agree"}, "in_rev-vdW-DF2": {"bonded": "C to 4 Mo (×2); O to 1 Mo", "bonds_to_the_slab_Å": {"C1–Mo(s)": [2.23, 2.27, 2.27, 2.42], "C3–Mo(s)": [2.26, 2.28, 2.33, 2.41], "O4–Mo(s)": [2.02]}, "own_bonds_Å": {"C1–H2": 1.13, "C1–C3": 1.48, "C3–O4": 1.36}, "bader_charge_e": -1.75, "bader_charges_e": {"C1": -0.73, "H2": 0.01, "C3": 0.02, "O4": -1.05}, "work_function_eV": {"clean": 4.27, "with_it": 4.43}, "d_band_centre_of_the_bonded_atoms_when_clean_eV": -0.16, "largest_move_of_a_slab_atom_Å": 0.1, "wavenumbers_cm-1": "197 271 344 374 412 486 607 711 855 1041 1084 2620", "poses_and_their_eV_above_it_on_the_structures_mesh": [["C to 4 Mo (×2); O to 1 Mo", 0.0], ["C to 3 Mo; C to 4 Mo; O to 2 Mo", 0.17], ["C to 3 Mo; C to 4 Mo; O to 1 Mo", 0.21]], "structure_Å": "C1 0.00 0.00 0.65; H2 0.55 -0.39 1.56; C3 -1.40 -0.47 0.72; O4 -1.72 -1.44 1.62; Mo(s) -0.53 -0.76 -1.42; Mo(s) 1.20 1.32 -0.68; Mo(s) -1.37 1.70 0.04; Mo(s) 1.99 -1.22 0.02; Mo(s) -3.13 -0.17 -0.69; Mo(s) -2.17 -2.66 0.08"}, "run_times": ["a search for a fragment's poses with the learned potential PET-MAD (88 atoms): 507 s on 16 vCPUs (AMD EPYC).", "relaxations with a learned potential, and not DFT (88 atoms): 18 s on one shared H100.", "rev-vdW-DF2 relaxation of a slab, 4 runs (84 to 88 atoms): 71 to 345 s each on 16 vCPUs (AMD EPYC, Intel Xeon).", "rev-vdW-DF2 single point on a slab, with a search for lower electronic states, 3 runs (84 to 88 atoms): 55 to 929 s each on 16 vCPUs (AMD EPYC, Intel Xeon).", "r²SCAN+rVV10 single point on a slab, with a search for lower electronic states, 2 runs (84 to 88 atoms): 183 to 411 s each on 16 vCPUs (AMD EPYC).", "optB88-vdW single point on a slab, with a search for lower electronic states, 2 runs (84 to 88 atoms): 81 to 88 s each on 16 vCPUs (AMD EPYC, Intel Xeon).", "RPBE single point on a slab, with a search for lower electronic states, 2 runs (84 to 88 atoms): 130 to 168 s each on 16 vCPUs (Intel Xeon).", "rev-vdW-DF2 force constants of an adsorbate by finite differences in the DFT code (88 atoms): 1,000 s on 16 vCPUs (Intel Xeon)."]}